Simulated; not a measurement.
{"defect": "Ge in place of Ga", "passivant": "H", "place": "3.3 Å into the amorphous InGa₃Zn₂O₈ from interface 1, amorphous InGa₃Zn₂O₈ under amorphous HfO₂", "stack": "amorphous HfO₂ on amorphous InGa₃Zn₂O₈", "series": ["H beside an impurity on one Ga site of amorphous InGa₃Zn₂O₈ (at Ga12) in a stack of amorphous HfO₂ on amorphous InGa₃Zn₂O₈, by the impurity"], "model": "The clean cell has 260 atoms and is 11.0 × 11.0 Å in the plane. It repeats 14 Å of amorphous InGa₃Zn₂O₈ and 12 Å of amorphous HfO₂, with no vacuum. The periodic stack has 14 Å of amorphous InGa₃Zn₂O₈ and 12 Å of amorphous HfO₂, with two abrupt interfaces and no hydrogen. Both glasses were melted and quenched together, with walls to keep their cations from mixing, on the learned potential NEP89, and then annealed on the learned potential PET-MAD, while a restraint kept the layers from polarising along the normal. This one was chosen from 8 that r²SCAN relaxed, by their energies, gaps, built-in fields and odd coordinations. It was quenched as InGaZnO₄, and Ga then replaced half of the In, evenly in depth and on the sites with fewer neighbours. r²SCAN aged it by keeping whichever of 601 local disturbances lowered it, and relaxed its atoms and its period at a fixed area. The glass rearranged on that replacement, with atoms moving by up to 2.3 Å, so a site may have other neighbours than in the InGaZnO₄ stack. It is one model of many possible local structures.", "method": "Plane-wave PAW DFT in our DFT code, with waves that fade out about a cutoff of 510 eV and end at 561, the one k-point (¼, ¼, ¼) and 0.01 eV of Gaussian smearing. The meta-GGA r²SCAN and the screened hybrid HSE06 each relaxed all the atoms, at a fixed lattice. The learned potential PET-MAD, which knows no charge, relaxed 52 starts of the bare defect and 78 with the passivant, and proposed their forms. Rough neutral single points, and then the relaxed states' orbitals, suggested which charges could be stable with the Fermi level between about 0.0 and 3.1 eV on HSE06's scale below. No charge past ±4 was tried, nor past ±2 in a cell that differs from the clean one only by an O atom or an added H. r²SCAN relaxed the likeliest forms, and any that were built by rule, with the charge +3, +2, +1 or 0 when bare and +4, +2 or 0 with the passivant. In each charge that the bare defect or the passivated one held, it also relaxed any new form among the lowest two that another learned potential found from those forms and 32 or more distortions. For the bare and the passivated defect that search had two rounds, whose starts and forms are counted together, repeats included. The second had more and other distortions, and handed up to twice as many forms to r²SCAN. HSE06 relaxed the lowest of them, and further starts. Each charge's lowest state was then solved again with a free spin and a search for lower electronic states. A charge counts only if it stays at the defect, and its periodic images are removed by this study's own solution of Komsa and Pasquarello's model for layered dielectrics. The single points are only of the charges that HSE06 holds. So small a cell can't show a shallow level. A layer's band edges are calculated apart, in the same functional on a k-mesh, and lined up by the potential at its inner atoms. They are the bulk material's, and lack a thin layer's confinement, though a monolayer's are those of the lone sheet. A crystal's have r²SCAN's shift from spin–orbit coupling, which nothing else has, and a glass's lie in the tails of its bands. No energy has vibrations or temperature.", "known_errors": "Against 10 measured activation energies of H₂'s reaction with dangling bonds and of the H's loss, with zero-point terms, HSE06 was 0.35 eV off on average (16% of their size). That missed our marks, but beat predicting no change between like cases. The others' mean misses were: HISS 0.36 eV (17%), r²SCAN 0.39 eV (18%). At the Si and Ge of a channel, its barriers counted from H₂ in the gas were on average 0.33 eV too low (21%), and its energies to free an H atom 0.48 eV too high (18%). Some of the measured barriers count from H₂ dissolved in the oxide, which could move that first error by 0.1 eV (6%) either way. Those are all in Si, SiGe, SiC or SiO₂, and no other material's, passivant's or step's energy was checked. r²SCAN's anharmonic X–H stretches were on average 2.6% from 12 measured ones, some of them on free surfaces. That failed our check, as it did no better between like cases than predicting no change. Against 10 measured levels of dangling bonds at Si and SiC under SiO₂, HSE06 was 0.58 eV off on average (28% of the gap). That failed our check, as it did no better between like cases than predicting no change. On Si its +1/0 levels were on average 0.31 eV too low (28%), and its 0/−1 levels 0.13 eV too high (12%). On SiC those of a C adatom over a second-layer C, which may not be the measured centre, were 2.01 eV too high (62%). Against 46 measured levels of main-group defects in bulk crystals, placed in the middle of such stacks' channels, HSE06 gave a value for 43, and was 0.13 eV off on average (7% of the gap). That missed our marks, but beat predicting no change between like cases. Against 24 measured levels of transition metals placed likewise, HSE06 was 0.18 eV off on average (13% of the gap). That passed our check. Against 9 measured levels in insulators, which are less surely assigned, HSE06 gave a value for 7, and was 0.54 eV off on average (8% of the insulator's calculated gap), mostly too low. That missed our marks, but beat predicting no change between like cases. Against 36 measured valence offsets at insulators, HSE06 was 0.73 eV off on average (36% of their size), mostly too low. That missed our marks, but beat predicting no change between like cases. HSE06's isotropic hyperfine couplings were a median of 22% from 9 measured ones. That missed our marks, but beat predicting no change between like cases. A 4×4 k-mesh moved r²SCAN's formation energies of seven defects by up to 0.03 eV (about 1%) in a stack on Si that is 12 Å wide, and a Si vacancy's by 0.18 eV (about 5%) in one of 11 Å. The search for forms had one round unless the method says two, and it can miss a lower one, above all in a glass. After one round, a harder search put some charge over 0.1 eV lower in r²SCAN in 18 of 70 random defects, by 0.55 eV on average (19% of those formation energies) and up to 1.3. After two, a third round did so in 8 of 50 others, by 0.47 eV on average (23% of those formation energies) and up to 1.0. A state with fewer than two unpaired electrons had our DFT code's light search for lower electronic states, and its standard one lowered none of 180 such states. In 139 defects, VASP's r²SCAN levels on the same structures differed by 0.02 eV on average (0.8% of the first layer's HSE06 gap). In 73 cases drawn at random, a wider search from another seed found a passivated form over 0.1 eV lower in r²SCAN for 21, by up to 3.44 eV (74% of its binding energy). In 69 cases, VASP's r²SCAN binding energy on the same structures differed by 0.03 eV on average (0.5%).", "notes": ["The lone interstitial: In HSE06's charge +1 it brings the new bonds Ga3–O78, Zn51–O95 and O101–H261.", "In HSE06 the valence band of amorphous HfO₂ reaches into the gap of amorphous InGa₃Zn₂O₈, to 0.46 eV, so a level or a Fermi level under that lies in that band.", "Bare: In HSE06 these atoms have left their sites in the clean stack, by up to 1.5 Å: in charge +1, Zn51. The energies and levels of such a charge include that rearrangement.", "Bare: None of the other charges that were tried gave HSE06 a deep level in that range. This cell can't show a shallow level.", "With the passivant: In HSE06 these atoms have left their sites in the clean stack, by up to 1.5 Å: in charge +2, Zn51. The energies and levels of such a charge include that rearrangement.", "With the passivant: Other charges were tried only in r²SCAN, which gave none that HSE06 took up. This cell can't show a shallow level.", "With the passivant: In charge +2 it lies 2.1 Å into the amorphous InGa₃Zn₂O₈ from interface 1, amorphous InGa₃Zn₂O₈ under amorphous HfO₂.", "The interstitial H that some binding energies count from isn't at the named place in every charge. In HSE06 its charge +1 lies 6.8 Å into the amorphous InGa₃Zn₂O₈."], "conventions": "Edges, levels and orbitals count from each functional's own valence edge of amorphous InGa₃Zn₂O₈, where that layer comes nearest to the bare defect, though a lone interstitial inside that layer counts from the edge at its own place. A built-in field makes that edge vary with depth, which moves any energy that changes the charge. A binding energy is what it takes to remove the passivant, and a reaction energy is negative where passivation gives energy off. An energy at an edge or at mid-gap has the Fermi level there in amorphous InGa₃Zn₂O₈, and each defect in its lowest held charge. Atoms keep their numbers in the clean stack, added ones follow those, and z runs across the layers. Each near atom is at its periodic image nearest the defect, so a bond may cross the cell's edge. An IAO charge is an atom's charge in our DFT code's intrinsic atomic orbitals.", "band_edges_eV": {"HSE06": {"amorphous InGa₃Zn₂O₈": {"valence": 0.0, "conduction": 2.86}, "amorphous HfO₂": {"valence": 0.46, "conduction": 6.02}}, "HISS": {"amorphous InGa₃Zn₂O₈": {"valence": 0.0, "conduction": 3.81}, "amorphous HfO₂": {"valence": 0.49, "conduction": 6.85}}, "TASK": {"amorphous InGa₃Zn₂O₈": {"valence": 0.0, "conduction": 2.71}, "amorphous HfO₂": {"valence": 0.33, "conduction": 5.64}}, "r²SCAN": {"amorphous InGa₃Zn₂O₈": {"valence": 0.0, "conduction": 1.71}, "amorphous HfO₂": {"valence": 0.35, "conduction": 4.8}}}, "binding_energy_eV": {"against a free H atom": {"at the valence edge": {"HSE06": 5.63, "HISS": 6.24, "r²SCAN": 4.75}, "at mid-gap": {"HSE06": 4.2, "HISS": 4.33, "r²SCAN": 3.9}, "at the conduction edge": {"HSE06": 2.77, "HISS": 2.43, "r²SCAN": 3.04}}, "against interstitial H, as found at one place 4.9 Å into the amorphous InGa₃Zn₂O₈": {"at the valence edge, where HSE06 gives that the charge +1": {"r²SCAN": -0.14}, "at mid-gap, where HSE06 gives that the charge +1": {"r²SCAN": -0.14}, "at the conduction edge, where HSE06 gives that the charge +1": {"r²SCAN": -0.14}}}, "reaction_energy_at_mid-gap_eV": {"exchanging atoms with H₂ molecules": {"HSE06": -1.93, "HISS": -2.07, "r²SCAN": -1.56}}, "effect on the gap of amorphous InGa₃Zn₂O₈": {"bare, it has the charge +1 across the gap, as a fixed charge or an ionised donor; with the passivant, it has the charge +2 across the gap, as a fixed charge or an ionised donor": ["HSE06", "HISS", "r²SCAN"]}, "lowest_held_charges_as_the_Fermi_level_rises_through_that_gap": {"bare": {"HSE06": ["+1"], "HISS": ["+1"], "TASK": ["+1"], "r²SCAN": ["+1"]}, "passivated": {"HSE06": ["+2"], "HISS": ["+2"], "r²SCAN": ["+2"]}}, "charge_transition_levels_eV": {"bare": "No deep level was found.", "passivated": "No deep level was found."}, "agreement_of_the_functionals": {"spread_of_the_binding_energy_at_mid-gap": "0.43 eV, or 10% of HSE06's binding energy", "all_give_the_reaction_with_the_elements_one_sign": true, "all_give_one_effect_on_the_gap": true}, "bare_at_mid-gap_in_HSE06": [{"charge": "+1", "net_spin_moment_mu_B": 0, "atoms": [{"atom": "Ge261", "bonds_angstrom": {"O196": 1.717, "O227": 1.753, "O212": 1.77, "O112": 1.779}, "bond_angles_degrees": [106.3, 107.2, 108.6, 108.7, 110.2, 115.4], "iao_charge": 1.54}, {"atom": "Ga2", "bonds_angstrom": {"O78": 1.897, "O249": 1.908, "O90": 1.924, "O195": 1.98, "O212": 2.087}, "iao_charge": 1.09, "iao_charge_in_the_clean_stack": 1.06}, {"atom": "O91", "bonds_angstrom": {"Hf147": 2.006, "Hf144": 2.117, "In23": 2.142}, "bond_angles_degrees": [94.2, 103.0, 149.7], "iao_charge": -0.78, "iao_charge_in_the_clean_stack": -0.76}, {"atom": "Ga8", "bonds_angstrom": {"O253": 1.816, "O235": 1.864, "O119": 1.865, "O112": 1.927}, "bond_angles_degrees": [91.0, 102.8, 106.3, 111.3, 120.9, 121.4], "iao_charge": 1.13, "iao_charge_in_the_clean_stack": 1.08}, {"atom": "O211", "bonds_angstrom": {"Ga29": 1.839, "Zn47": 1.936, "In26": 2.178}, "bond_angles_degrees": [88.5, 104.3, 112.4], "iao_charge": -0.94, "iao_charge_in_the_clean_stack": -0.91}, {"atom": "Ga21", "bonds_angstrom": {"O85": 1.779, "O197": 1.854, "O213": 1.87, "O251": 1.88}, "bond_angles_degrees": [85.1, 105.9, 107.8, 108.6, 109.3, 134.7], "iao_charge": 1.03, "iao_charge_in_the_clean_stack": 1.03}, {"atom": "O227", "bonds_angstrom": {"Ge261": 1.753, "Zn51": 2.017, "In26": 2.204}, "bond_angles_degrees": [109.0, 120.2, 121.5], "iao_charge": -0.93, "iao_charge_in_the_clean_stack": -0.8}, {"atom": "In23", "bonds_angstrom": {"O114": 2.021, "O90": 2.115, "O259": 2.127, "O91": 2.142, "O212": 2.301, "O113": 2.488}, "iao_charge": 1.15, "iao_charge_in_the_clean_stack": 1.18}], "new_bonds_angstrom": {"Zn42–O101": 2.01, "Zn51–O113": 1.98, "Zn51–O227": 2.02, "O64–Hf173": 2.12, "O89–Hf174": 2.36, "O112–Ge261": 1.78, "O136–Hf147": 2.61, "O196–Ge261": 1.72, "O212–Ge261": 1.77, "O227–Ge261": 1.75}, "broken_bonds_angstrom": {"Ga2–O91": 2.68, "Ga8–O211": 2.83, "Ga21–O227": 3.58, "In23–O196": 3.04, "Zn42–O112": 3.57, "Zn45–O101": 2.8, "Zn51–O196": 3.51, "Zn51–O209": 3.64, "O64–Hf180": 2.99, "O89–Hf173": 2.9, "O109–Hf147": 3.15, "O114–Hf161": 2.97}, "largest_move_of_a_host_atom_angstrom": {"within 5 Å": 1.47, "beyond": 0.57}, "included_correction_for_periodic_images_eV": 0.0}], "passivated_in_HSE06": [{"charge": "+2", "net_spin_moment_mu_B": 0, "atoms": [{"atom": "Ge261", "bonds_angstrom": {"O196": 1.713, "O212": 1.767, "O227": 1.769, "O112": 1.773}, "bond_angles_degrees": [104.4, 106.7, 108.3, 110.4, 111.3, 115.3], "iao_charge": 1.54}, {"atom": "H262", "bonds_angstrom": {"O85": 0.977}, "iao_charge": 0.39}, {"atom": "Ga2", "bonds_angstrom": {"O78": 1.894, "O249": 1.903, "O90": 1.924, "O195": 1.99, "O212": 2.082}, "iao_charge": 1.09, "iao_charge_in_the_clean_stack": 1.06}, {"atom": "O91", "bonds_angstrom": {"Hf147": 2.008, "Hf144": 2.094, "In23": 2.155}, "bond_angles_degrees": [94.3, 103.7, 149.0], "iao_charge": -0.78, "iao_charge_in_the_clean_stack": -0.76}, {"atom": "Ga8", "bonds_angstrom": {"O253": 1.815, "O119": 1.864, "O235": 1.866, "O112": 1.934}, "bond_angles_degrees": [90.2, 101.0, 106.8, 112.3, 120.7, 122.0], "iao_charge": 1.14, "iao_charge_in_the_clean_stack": 1.08}, {"atom": "O211", "bonds_angstrom": {"Ga29": 1.837, "Zn47": 1.947, "In26": 2.18}, "bond_angles_degrees": [87.8, 104.5, 110.7], "iao_charge": -0.93, "iao_charge_in_the_clean_stack": -0.91}, {"atom": "Ga21", "bonds_angstrom": {"O213": 1.827, "O85": 1.834, "O197": 1.836, "O251": 1.859}, "bond_angles_degrees": [86.8, 102.5, 110.4, 111.2, 112.6, 128.2], "iao_charge": 1.07, "iao_charge_in_the_clean_stack": 1.03}, {"atom": "O227", "bonds_angstrom": {"Ge261": 1.769, "Zn51": 2.069, "In26": 2.268}, "bond_angles_degrees": [105.5, 116.9, 118.4], "iao_charge": -0.93, "iao_charge_in_the_clean_stack": -0.8}], "new_bonds_angstrom": {"Zn42–O101": 2.0, "Zn51–O113": 1.97, "Zn51–O227": 2.07, "Zn57–O190": 2.11, "O64–Hf173": 2.09, "O85–H262": 0.98, "O89–Hf174": 2.35, "O112–Ge261": 1.77, "O136–Hf147": 2.54, "O196–Ge261": 1.71, "O212–Ge261": 1.77, "O227–Ge261": 1.77}, "broken_bonds_angstrom": {"Ga2–O91": 2.68, "Ga8–O211": 2.76, "Ga21–O227": 3.47, "In23–O196": 2.9, "Zn42–O112": 3.59, "Zn45–O101": 2.86, "Zn51–O196": 3.32, "Zn51–O209": 3.59, "Zn57–O85": 2.85, "O64–Hf180": 3.17, "O89–Hf173": 2.93, "O109–Hf147": 3.25}, "largest_move_of_a_host_atom_angstrom": {"within 5 Å": 1.47, "beyond": 0.68}, "included_correction_for_periodic_images_eV": 0.11, "near_atoms_angstrom": {"O227": [-0.66, -0.53, -0.22], "H262": [-0.83, 0.86, 1.09], "Ge261": [0.83, -0.86, -1.09], "O212": [2.12, -1.16, 0.09], "O85": [-1.11, 1.72, 1.46], "Zn51": [-0.94, -2.14, 1.05], "O112": [1.16, 0.43, -2.27], "O237": [1.82, 1.0, 1.91], "In26": [-2.43, -1.44], "Ga21": [-0.99, 2.92, 0.07], "O196": [0.62, -2.37, -1.87], "O197": [0.06, 2.81, -1.43], "Ga20": [1.84, 2.21, -1.54], "O191": [-3.39, 0.04, 0.38], "Hf144": [2.36, -0.93, 2.33], "O251": [-2.42, 2.41, -1.01], "O211": [-1.6, 1.14, -3.22], "Zn57": [0.84, 1.4, 3.52], "Zn41": [-3.2, 1.6, 1.5], "In23": [1.8, -3.43, 0.56], "Ga8": [0.73, -0.08, -4.08], "Ga29": [-1.44, 2.91, -2.77], "O195": [4.23, -0.15, 1.21], "Ga2": [4.14, -1.51, -0.24], "O119": [-0.59, -1.34, -4.43], "O91": [3.29, -2.77, 1.97], "O90": [3.49, -3.26, -0.71], "O213": [-1.21, 4.63, 0.66], "O235": [2.05, -1.36, -4.42], "O249": [4.56, -1.01, -2.03], "Zn47": [-3.3, 0.8, -4.11], "O253": [0.94, 1.41, -5.1], "O78": [-5.21, -2.36, 0.15], "Hf147": [4.05, -4.48, 2.69]}}], "hydrogen's_vibrations_in_r²SCAN": {"charge": "+2", "stretches_with_only_that_bond's_atoms_moving_per_cm": [{"bond": "O85–H262", "length_angstrom": 0.982, "with_H": {"harmonic": 3442, "anharmonic_fundamental": 3189}, "with_D": {"harmonic": 2506, "anharmonic_fundamental": 2373}}], "harmonic_modes_of_its_H_with_all_other_atoms_held_per_cm": [813, 1026, 3344], "their_zero_point_energy_eV": {"H": 0.321, "D": 0.227}}, "higher_forms_with_the_passivant": {"charge +2": {"r²SCAN": [{"eV_higher": 0.47, "net_spin_moment_mu_B": 0, "new_bonds_angstrom": {"Zn42–O69": 1.93, "Zn51–O113": 1.97, "Zn51–O227": 2.02, "O64–Hf173": 2.13, "O89–Hf174": 2.34, "O112–Ge261": 1.78, "O136–Hf147": 2.73, "O196–Ge261": 1.73, "O212–Ge261": 1.77, "O218–H262": 0.97, "O227–Ge261": 1.75}, "broken_bonds_angstrom": {"Ga21–O227": 3.45, "In23–O196": 2.65, "In39–O181": 2.72, "Zn42–O112": 3.73, "Zn42–O249": 3.27, "Zn43–O69": 3.1, "Zn51–O196": 3.19, "Zn51–O209": 3.71, "O64–Hf180": 2.94, "O89–Hf173": 2.94, "O109–Hf147": 3.21}}, {"eV_higher": 0.59, "net_spin_moment_mu_B": 0, "new_bonds_angstrom": {"Zn42–O101": 1.98, "Zn51–O113": 1.99, "Zn51–O227": 2.03, "O64–Hf173": 2.11, "O89–Hf174": 2.32, "O112–Ge261": 1.75, "O136–Hf147": 2.5, "O196–Ge261": 1.8, "O196–H262": 1.0, "O212–Ge261": 1.73, "O227–Ge261": 1.73}, "broken_bonds_angstrom": {"Ga2–O91": 2.63, "Ga8–O211": 2.73, "Ga21–O227": 3.59, "In23–O196": 3.05, "In28–O90": 2.89, "Zn42–O112": 3.59, "Zn45–O101": 2.96, "Zn51–O196": 3.46, "Zn51–O209": 3.47, "O64–Hf180": 3.02, "O89–Hf173": 2.89, "O109–Hf147": 3.18}}, {"eV_higher": 0.82, "net_spin_moment_mu_B": 0, "new_bonds_angstrom": {"Zn57–O117": 2.01, "O112–Ge261": 1.8, "Hf178–O242": 2.39, "O196–Ge261": 1.76, "O212–Ge261": 1.75, "O227–Ge261": 1.73, "O237–H262": 0.97}, "broken_bonds_angstrom": {"Zn57–O237": 2.8}}, {"eV_higher": 0.86, "net_spin_moment_mu_B": 0, "new_bonds_angstrom": {"Zn42–O69": 1.94, "O112–Ge261": 1.8, "O196–Ge261": 1.77, "O212–Ge261": 1.75, "O218–H262": 0.97, "O227–Ge261": 1.73}, "broken_bonds_angstrom": {"In39–O181": 2.73, "Zn42–O112": 3.53, "Zn42–O249": 3.32, "Zn43–O69": 3.2}}, {"eV_higher": 1.17, "net_spin_moment_mu_B": 0, "new_bonds_angstrom": {"Zn42–O101": 1.97, "Zn51–O113": 1.98, "Zn51–O227": 2.02, "O64–Hf173": 2.12, "O89–Hf174": 2.31, "O112–Ge261": 1.82, "O112–H262": 1.02, "O136–Hf147": 2.6, "O196–Ge261": 1.71, "O212–Ge261": 1.75, "O227–Ge261": 1.75}, "broken_bonds_angstrom": {"Ga2–O91": 2.62, "Ga8–O211": 2.88, "Ga20–O112": 2.76, "Ga21–O227": 3.49, "In23–O196": 2.91, "Zn42–O112": 3.66, "Zn45–O101": 2.96, "Zn51–O196": 3.44, "Zn51–O209": 3.64, "O64–Hf180": 2.98, "O89–Hf173": 2.91, "O109–Hf147": 3.17}}, {"eV_higher": 1.36, "net_spin_moment_mu_B": 0, "new_bonds_angstrom": {"O112–Ge261": 1.76, "O196–Ge261": 1.78, "O212–Ge261": 1.75, "O218–H262": 0.97, "O227–Ge261": 1.72}, "broken_bonds_angstrom": {"Ga3–O249": 3.04, "Ga5–O218": 2.6, "Ga20–O112": 2.87, "In28–O90": 2.84}}, {"eV_higher": 1.39, "net_spin_moment_mu_B": 0, "new_bonds_angstrom": {"O112–Ge261": 1.8, "O196–Ge261": 1.76, "O212–Ge261": 1.76, "O218–H262": 0.98, "O227–Ge261": 1.72}, "broken_bonds_angstrom": {"In28–O90": 2.81, "Zn42–O112": 2.67}}, {"eV_higher": 1.56, "net_spin_moment_mu_B": 0, "new_bonds_angstrom": {"Zn42–O101": 1.98, "O64–Hf173": 2.16, "O89–Hf174": 2.33, "O112–Ge261": 1.82, "O112–H262": 1.03, "O196–Ge261": 1.76, "O212–Ge261": 1.73, "O227–Ge261": 1.7}, "broken_bonds_angstrom": {"Ga8–O211": 2.94, "Ga20–O112": 2.95, "In28–O90": 2.91, "Zn42–O112": 3.38, "Zn45–O101": 2.87, "O64–Hf180": 2.86, "O89–Hf173": 2.95, "O109–Hf147": 3.19}}]}}, "charges_tried_and_not_held_with_the_passivant": {"r²SCAN": {"+4": "a hole lay in the stack's own filled states, wholly or in part"}}, "run_times": ["r²SCAN relaxation in our DFT code, 70 runs (260 to 261 atoms): 157 to 1,220 s each on 16 vCPUs (AMD EPYC, AMD EPYC 9755, Intel Xeon, Intel Xeon 6975P-C).", "search of the defect's forms with the learned potential PET-MAD, 6 runs (260 to 261 atoms): 185 to 1,073 s each on 16 vCPUs (AMD EPYC, Intel Xeon).", "r²SCAN single point with a search for lower states in our DFT code, 8 runs (260 to 261 atoms): 175 to 346 s each on 32 vCPUs (AMD EPYC, Intel Xeon).", "r²SCAN rough single points on the proposed forms in our DFT code, 13 runs (260 to 261 atoms): 146 to 351 s each on 16 vCPUs (AMD EPYC, Intel Xeon, Intel Xeon 6975P-C).", "relaxations with a learned potential, and not DFT, 11 runs (260 to 261 atoms): 4 to 19 s each on one shared H100.", "HSE06 relaxation in our DFT code, 8 runs (260 to 261 atoms): 327 to 2,322 s each on 32 vCPUs (AMD EPYC, AMD EPYC 9755, Intel Xeon).", "HSE06 single point with a search for lower states in our DFT code, 3 runs (260 to 261 atoms): 1,134 to 1,713 s each on 32 vCPUs (AMD EPYC, Intel Xeon).", "HISS single point with a search for lower states in our DFT code, 3 runs (260 to 261 atoms): 1,857 to 3,626 s each on 32 vCPUs (Intel Xeon).", "TASK single point with a search for lower states in our DFT code, 2 runs (260 atoms): 219 to 489 s each on 32 vCPUs (AMD EPYC, AMD EPYC 9755).", "r²SCAN displacements of hydrogen in our DFT code (261 atoms): 868 s on 16 vCPUs (Intel Xeon).", "HSE06 relaxation in our DFT code (261 atoms): 22 s on one H100.", "HSE06 relaxation in our DFT code (261 atoms): 84 s on one H200.", "HSE06 single point with a search for lower states in our DFT code (261 atoms): 66 s on one H100.", "HSE06 single point with a search for lower states in our DFT code, 2 runs (261 atoms): 58 to 62 s each on one H200."]}